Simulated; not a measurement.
{"material": "amorphous SiO₂/largely crystalline HfO₂ with an oxide layer of 75% Nb and 25% Dy", "family": "dipole layers between amorphous silica and largely crystalline hafnia", "design": {"dopant": "Dy", "codopant": "Nb", "share": 75}, "added_cations_1e14_per_cm2": {"Dy": 1.81, "Nb": 5.44}, "method": "Learned potentials made this structure. NEP89 quenched the two films, and PET-MAD relaxed them, and then, with every mass set to 25 u, melted the middle of the stack at 5000 K, held it at 3200 K for 4.5 ps, cooled it to 1400 K in 9 ps and then to 100 K, and relaxed it. r²SCAN in our DFT code at 500 eV (PAW, Γ point, dipole correction) then relaxed it for up to 12 steps, towards 0.12 eV/Å. Atoms tagged 0 stayed where the potentials put them, and those tagged 2 moved as one body. The undoped stacks' and crystalline oxides' values were calculated beforehand in our DFT code, with the same PAW files. A threshold shift is the vacuum step of a blank, which is the same stack with a layer of HfO₂, less this stack's. The learned potential is poor for open 4f shells, so it melted Y in place of Dy, and only the DFT relaxation tells the two apart. There Dy is trivalent, with its 4f electrons held in the core, so their levels are left out of the gap.", "check_against_measurements": "This method missed its check: for six elements, differences between mean shifts were 0.32 V off, where 0.25 was allowed and predicting no change gives 0.44. That supports a large change's direction, and not its size. The other quantities are unchecked. Measured with Dy alone, in other stacks: about −0.25 V from a 1 nm cap, of which an unknown share reached the interface (Van Elshocht et al., Journal of Vacuum Science and Technology B 27, 209, 2009). No measured shift was compared for Nb.", "limits": "There is no silicon channel, gate metal or fixed charge, and the layer was put at the interface by hand. The potentials have no explicit long-range electrostatics. PET-MAD's energies favour large dipoles more than r²SCAN's do, so it probably exaggerates differences between layers. The slab's free faces can set its gap. The melt's height is fixed by an assumed volume for each oxide, which the added thickness mostly repeats.", "note": "This is one small glass. Its step scatters from glass to glass by 0.6 to 1.2 V, depending on the layer, so only the mean of many is a prediction. A state's shares are as our DFT code divides it among the atoms, and another division would give other shares.", "caution": "Some of these results are doubtful; see the notes after them.", "zero_of_the_shifts": "The blank only adds HfO₂ to HfO₂, which should shift nothing, yet its vacuum step lies 0.26 ± 0.05 V from that of the stack with no layer, for an unknown cause. So the zero of these shifts is unsure by about that much, and those from the blank were mostly more negative than the measured ones. This layer's mean shift is negative from the blank and positive from the stack with no layer, so the calculation doesn't show which way it moves a threshold.", "threshold_shift_of_all_cells_V": {"mean": -0.151, "standard_error": 0.07, "cells": 128, "mean_from_the_stack_with_no_layer": 0.113}, "r2SCAN": {"vacuum_step_hafnia_less_silica_eV": -0.72, "slab_gap_eV": 3.097, "highest_filled_state_shares": {"O": 0.94, "Si": 0.0, "Hf": 0.06, "Nb": 0.0, "Dy": 0.0}, "lowest_empty_state_shares": {"O": 0.29, "Si": 0.0, "Hf": 0.05, "Nb": 0.65, "Dy": 0.01}, "threshold_shift_V": -0.869, "largest_force_left_eV_per_angstrom": 0.084, "dopants": {"Dy": {"effective_coordination_number": 4.55, "oxygen_bond_angstrom": 2.197, "share_of_its_oxygens_on_Si": 0.22, "share_of_its_oxygens_on_Hf": 0.22}, "Nb": {"effective_coordination_number": 4.92, "oxygen_bond_angstrom": 1.931, "share_of_its_oxygens_on_Si": 0.04, "share_of_its_oxygens_on_Hf": 0.71}}, "Si_O_Si_bridges": 47, "oxygens_on_one_Si": 2, "O_O_bonds": 0}, "structure_from_the_learned_potentials": {"cell_angstrom": [10.5, 10.5, 30.0], "elements": "O Si O O Si O O O O O O O Si Si O O Si Si O O Si O O O O O O Si Si O Si Si O Si Si Si O Si O O O Si Si O O O O O Si Si O O Si Si O O O O O O Si O O O O Si O O O O Si O O O O Hf O O Hf O O O O O O O Hf O O O O O O Hf O O O O Hf O O O Hf Hf O O Hf Hf O O O O O O O O Hf O Hf O Hf Hf O Hf O Hf O Hf O Hf Hf O Hf O O Hf O Hf Hf O O Hf O Hf O O O Nb O O O O O O O O Dy Nb Nb O O Nb Dy O O O Nb O Nb O", "tags": "11101010001001110000010010011111101100010101111100010010000101001011001012222211221111222121212211221211112221111112122212222121211121212221121111111111111111111111111111", "positions_angstrom": [[2.234, 5.2, 10.416], [1.598, 8.129, 12.016], [9.239, 2.608, 11.914], [10.174, 3.996, 5.428], [4.52, 2.128, 11.254], [6.128, 1.006, 5.906], [5.425, 1.435, 10.172], [4.032, 7.667, 8.529], [0.287, 7.834, 7.744], [8.171, 8.088, 8.093], [3.996, 1.008, 12.306], [9.475, 1.37, 5.819], [5.433, 10.312, 6.8], [3.432, 4.339, 9.741], [9.643, 8.534, 10.083], [9.194, 10.414, 11.824], [9.619, 8.668, 8.494], [2.504, 10.096, 7.062], [2.319, 4.42, 5.806], [2.261, 8.677, 6.26], [0.765, 8.012, 6.199], [6.987, 6.788, 10.199], [1.303, 0.606, 6.689], [10.314, 9.224, 5.588], [8.059, 7.87, 12.192], [5.412, 8.695, 6.482], [7.575, 3.194, 5.73], [2.067, 5.238, 12.047], [3.875, 9.872, 12.374], [4.803, 4.978, 10.374], [7.506, 6.41, 11.687], [8.346, 1.275, 11.529], [10.208, 4.092, 9.997], [4.936, 7.294, 7.225], [4.999, 4.779, 11.993], [9.802, 4.093, 11.556], [6.409, 2.52, 8.032], [6.594, 1.3, 9.093], [6.242, 6.45, 7.672], [3.317, 2.857, 10.443], [8.523, 5.543, 8.652], [9.277, 8.82, 11.638], [10.264, 0.127, 6.473], [7.983, 1.29, 9.912], [0.695, 4.409, 12.377], [2.379, 9.373, 12.688], [6.183, 5.791, 12.467], [4.728, 9.62, 13.762], [9.132, 2.937, 6.136], [0.816, 5.0, 6.06], [6.099, 10.469, 8.283], [2.01, 8.046, 10.433], [6.217, 2.586, 6.407], [9.75, 4.507, 8.526], [1.972, 6.716, 12.664], [9.269, 3.171, 7.74], [0.504, 5.069, 7.658], [4.152, 6.164, 6.348], [0.719, 6.55, 5.496], [4.212, 9.267, 10.855], [3.755, 4.588, 6.579], [3.519, 4.816, 12.695], [2.544, 9.824, 8.654], [3.454, 4.271, 8.143], [0.072, 8.32, 12.424], [7.463, 6.754, 8.665], [5.371, 3.193, 12.184], [7.059, 1.146, 12.429], [3.888, 0.28, 6.659], [4.923, 3.544, 6.08], [3.258, 8.686, 9.6], [9.679, 10.195, 7.936], [0.939, 0.262, 17.468], [2.714, 2.44, 22.552], [10.488, 2.431, 22.747], [4.118, 7.681, 23.042], [2.746, 0.683, 24.503], [7.998, 0.683, 24.504], [10.448, 4.215, 19.412], [3.691, 2.17, 18.61], [10.482, 5.928, 22.751], [7.992, 4.182, 24.518], [9.107, 4.196, 20.958], [6.532, 6.251, 18.581], [9.18, 5.904, 19.06], [3.771, 4.146, 20.88], [9.365, 4.178, 23.042], [2.742, 4.18, 24.513], [0.308, 0.676, 24.562], [5.077, 5.441, 15.979], [2.706, 5.926, 22.555], [1.307, 4.221, 20.843], [7.956, 5.926, 22.557], [7.645, 5.85, 20.454], [7.965, 2.442, 22.557], [10.489, 9.426, 22.743], [7.532, 7.335, 15.98], [3.865, 7.638, 20.921], [1.456, 2.431, 24.135], [7.995, 7.679, 24.508], [9.03, 2.633, 18.981], [5.554, 7.686, 24.572], [0.1, 1.04, 15.904], [10.317, 0.876, 19.131], [9.766, 7.956, 17.436], [1.431, 7.0, 15.973], [4.118, 4.182, 23.042], [6.707, 2.434, 24.139], [5.235, 9.431, 22.75], [6.567, 0.595, 20.474], [9.068, 0.795, 20.873], [6.531, 9.868, 15.624], [9.103, 7.58, 20.89], [1.053, 2.555, 19.009], [4.593, 2.525, 15.331], [0.304, 7.679, 24.567], [5.162, 7.709, 19.224], [5.558, 0.682, 24.565], [9.37, 7.677, 23.039], [5.551, 4.182, 24.571], [7.869, 9.426, 20.429], [4.124, 0.684, 23.038], [2.743, 7.679, 24.51], [6.702, 5.931, 24.142], [5.239, 2.435, 22.749], [7.592, 2.458, 20.442], [5.232, 5.934, 22.756], [2.499, 9.314, 20.409], [2.713, 9.43, 22.554], [2.609, 5.837, 20.46], [8.072, 9.182, 16.77], [2.689, 9.264, 15.73], [1.455, 9.426, 24.134], [6.609, 2.057, 18.363], [7.965, 9.429, 22.555], [2.595, 2.493, 20.406], [0.301, 4.178, 24.568], [9.375, 0.678, 23.037], [6.705, 9.431, 24.136], [3.907, 0.838, 20.848], [6.588, 7.71, 20.668], [1.451, 5.926, 24.139], [4.108, 9.449, 19.126], [5.069, 0.755, 19.053], [9.661, 9.393, 19.409], [1.935, 1.558, 15.366], [1.272, 7.647, 20.718], [0.966, 8.635, 16.586], [7.714, 4.373, 16.807], [10.069, 9.588, 15.487], [1.16, 5.839, 18.851], [1.386, 0.472, 20.381], [8.677, 5.269, 11.796], [4.47, 0.385, 16.942], [6.933, 9.167, 18.496], [2.558, 3.892, 16.784], [5.958, 1.193, 14.162], [3.268, 2.246, 16.511], [10.382, 7.491, 19.304], [1.572, 8.484, 18.444], [8.832, 0.55, 17.349], [6.658, 5.902, 16.732], [3.093, 5.924, 16.871], [9.876, 2.761, 16.506], [3.842, 6.197, 18.872], [6.618, 4.161, 20.462], [8.013, 2.484, 17.028], [4.806, 7.88, 16.955], [4.558, 9.351, 15.874], [7.535, 1.953, 15.375]]}, "structure_after_r2SCAN": {"cell_angstrom": [10.5, 10.5, 30.0], "elements": "O Si O O Si O O O O O O O Si Si O O Si Si O O Si O O O O O O Si Si O Si Si O Si Si Si O Si O O O Si Si O O O O O Si Si O O Si Si O O O O O O Si O O O O Si O O O O Si O O O O Hf O O Hf O O O O O O O Hf O O O O O O Hf O O O O Hf O O O Hf Hf O O Hf Hf O O O O O O O O Hf O Hf O Hf Hf O Hf O Hf O Hf O Hf Hf O Hf O O Hf O Hf Hf O O Hf O Hf O O O Nb O O O O O O O O Dy Nb Nb O O Nb Dy O O O Nb O Nb O", "tags": "11101010001001110000010010011111101100010101111100010010000101001011001012222211221111222121212211221211112221111112122212222121211121212221121111111111111111111111111111", "positions_angstrom": [[2.211, 5.187, 10.402], [1.609, 8.143, 11.963], [9.216, 2.628, 11.896], [10.174, 3.996, 5.428], [4.56, 2.145, 11.269], [6.128, 1.006, 5.906], [5.43, 1.445, 10.16], [4.032, 7.667, 8.529], [0.287, 7.834, 7.744], [8.171, 8.088, 8.093], [4.03, 0.992, 12.275], [9.475, 1.37, 5.819], [5.433, 10.312, 6.8], [3.431, 4.345, 9.743], [9.638, 8.554, 10.084], [9.193, 10.437, 11.835], [9.619, 8.668, 8.494], [2.504, 10.096, 7.062], [2.319, 4.42, 5.806], [2.261, 8.677, 6.26], [0.765, 8.012, 6.199], [6.995, 6.816, 10.199], [1.303, 0.606, 6.689], [10.314, 9.224, 5.588], [8.066, 7.894, 12.2], [5.412, 8.695, 6.482], [7.575, 3.194, 5.73], [2.058, 5.246, 12.031], [3.902, 9.865, 12.258], [4.779, 5.039, 10.368], [7.504, 6.44, 11.69], [8.344, 1.292, 11.49], [10.201, 4.1, 9.999], [4.936, 7.294, 7.225], [4.997, 4.811, 11.981], [9.791, 4.113, 11.555], [6.409, 2.52, 8.032], [6.594, 1.3, 9.093], [6.242, 6.45, 7.672], [3.349, 2.869, 10.452], [8.523, 5.543, 8.652], [9.282, 8.84, 11.636], [10.264, 0.127, 6.473], [8.007, 1.288, 9.873], [0.678, 4.434, 12.382], [2.392, 9.412, 12.578], [6.17, 5.84, 12.464], [4.835, 9.454, 13.533], [9.132, 2.937, 6.136], [0.816, 5.0, 6.06], [6.099, 10.469, 8.283], [2.001, 8.026, 10.383], [6.217, 2.586, 6.407], [9.75, 4.507, 8.526], [1.99, 6.738, 12.616], [9.269, 3.171, 7.74], [0.504, 5.069, 7.658], [4.152, 6.164, 6.348], [0.719, 6.55, 5.496], [4.236, 9.256, 10.762], [3.755, 4.588, 6.579], [3.511, 4.826, 12.682], [2.544, 9.824, 8.654], [3.454, 4.271, 8.143], [0.091, 8.341, 12.395], [7.463, 6.754, 8.665], [5.405, 3.244, 12.14], [7.013, 1.161, 12.322], [3.888, 0.28, 6.659], [4.923, 3.544, 6.08], [3.249, 8.673, 9.568], [9.679, 10.195, 7.936], [1.013, -0.101, 17.022], [2.787, 2.001, 22.161], [10.562, 1.993, 22.356], [4.192, 7.242, 22.651], [2.82, 0.244, 24.112], [8.071, 0.245, 24.112], [10.534, 3.786, 18.976], [3.714, 1.729, 18.228], [10.555, 5.489, 22.36], [8.065, 3.744, 24.126], [9.203, 3.773, 20.554], [6.604, 5.77, 18.18], [9.255, 5.464, 18.629], [3.845, 3.707, 20.487], [9.438, 3.74, 22.651], [2.816, 3.741, 24.121], [0.381, 0.238, 24.17], [5.046, 5.114, 15.534], [2.779, 5.487, 22.164], [1.38, 3.816, 20.413], [8.029, 5.487, 22.166], [7.738, 5.402, 20.058], [8.038, 2.003, 22.165], [10.562, 8.988, 22.352], [7.604, 6.914, 15.618], [3.958, 7.204, 20.528], [1.529, 1.992, 23.743], [8.068, 7.24, 24.116], [9.046, 2.226, 18.63], [5.627, 7.247, 24.181], [0.012, 0.754, 15.523], [10.396, 0.432, 18.748], [9.873, 7.538, 17.069], [1.468, 6.69, 15.565], [4.192, 3.744, 22.65], [6.78, 1.995, 23.748], [5.308, 8.992, 22.359], [6.647, 0.16, 20.077], [9.146, 0.371, 20.481], [6.661, 9.453, 15.316], [9.198, 7.11, 20.493], [1.106, 2.097, 18.67], [4.635, 2.17, 15.108], [0.377, 7.241, 24.176], [5.27, 7.27, 18.846], [5.631, 0.244, 24.173], [9.443, 7.238, 22.648], [5.624, 3.744, 24.18], [7.96, 8.99, 20.037], [4.197, 0.245, 22.647], [2.816, 7.24, 24.118], [6.775, 5.493, 23.751], [5.313, 1.996, 22.358], [7.65, 2.019, 20.109], [5.305, 5.495, 22.365], [2.591, 8.863, 20.008], [2.786, 8.991, 22.163], [2.698, 5.402, 20.062], [8.212, 8.758, 16.408], [2.823, 8.864, 15.38], [1.528, 8.988, 23.743], [6.661, 1.643, 17.939], [8.038, 8.991, 22.164], [2.655, 2.056, 20.033], [0.374, 3.739, 24.177], [9.448, 0.24, 22.646], [6.778, 8.992, 23.745], [3.998, 0.419, 20.462], [6.69, 7.26, 20.287], [1.524, 5.488, 23.747], [4.219, 9.022, 18.736], [5.134, 0.344, 18.682], [9.781, 8.942, 19.081], [1.867, 1.265, 14.986], [1.366, 7.197, 20.317], [1.044, 8.321, 16.215], [7.587, 3.882, 16.239], [10.066, 9.231, 15.174], [1.252, 5.425, 18.42], [1.486, 0.008, 19.982], [8.669, 5.293, 11.786], [4.594, 0.002, 16.57], [7.065, 8.713, 18.136], [2.583, 3.523, 16.472], [6.158, 0.866, 14.17], [3.219, 1.861, 16.181], [10.463, 7.045, 18.916], [1.67, 8.092, 18.055], [8.945, 0.128, 17.129], [6.634, 5.515, 16.308], [3.085, 5.573, 16.511], [10.048, 2.473, 16.419], [3.925, 5.775, 18.479], [6.694, 3.723, 20.088], [8.142, 2.134, 16.76], [4.964, 7.446, 16.62], [4.671, 8.944, 15.566], [8.128, 1.326, 15.065]]}, "notes_on_the_results": {"known_limit": "Where our DFT code holds a lanthanide's 4f shell in the core, it uses pslibrary's PAW files with an added f projector. That projector was set by agreement with VASP, so a repeat in VASP isn't wholly independent. "}, "run_times": ["melt and quench of 2 cells with the learned potential PET-MAD, 64 runs (170 atoms): 2,602 to 6,623 s each on 4 vCPUs (AMD EPYC, Intel Xeon).", "r²SCAN relaxation in our DFT code, 128 runs (170 atoms): 112 to 731 s each on 16 vCPUs (AMD EPYC, Intel Xeon).", "HSE06 single point in our DFT code, 4 runs (170 atoms): 587 to 910 s each on 16 vCPUs (AMD EPYC, Intel Xeon)."]}